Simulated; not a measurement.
{"formula": "RbPuCl6", "space_group": "P-31c", "property": "altermagnetism and spin splitting", "method": {"name": "r²SCAN+U (U = 1 eV on Pu)", "program": "dft", "known_error": "Its classing of a given order agreed with a second analysis for all 137 antiferromagnets in our tests, so it is as sure as the calculated order and structure."}, "notes": ["These values belong to the calculated collinear order, which may well not be the real one, and another order would have others.", "The values leave out spin–orbit coupling.", "The remaining notes are on the crystal's structure and ground state.", "The moments on plutonium are the spins alone, without the orbital moment, which opposes the spin and is usually as large or larger. The real moments on plutonium, and their order, may be quite different, or they may vanish.", "r²SCAN+U can choose the wrong magnetic order, or give one to a crystal that really has none."], "values": {"is_altermagnet": false, "largest_spin_moment_within_a_sphere_μB": 3.29, "best_other_order_less_best_altermagnet_meV_per_magnetic_atom": -0.6}, "structure": {"cell": {"a": 6.961, "c": 12.951}, "sites": [["Rb", "2c", "1/3", "2/3", 0.25], ["Pu", "2b", 0, 0, 0], ["Cl", "12i", 0.0732, 0.3258, 0.6119]], "relaxed_in": "r²SCAN+U (U = 1 eV on Pu)", "starting_structure": "a calculated one from the Alexandria database"}, "ground_state": {"method": "r²SCAN+U", "program": "dft", "energy_above_hull_meV_per_atom": 60, "magnetic_order": "antiferromagnetic"}, "notes_on_the_results": {"notes": ["In the calculated order, spins are opposed in all of the Pu–Pu pairs at 6.48 Å and in 2/3 at 6.96 Å. The real crystal's pattern can be another.", "It isn't an altermagnet, since a translation takes one spin's atoms to the other's, which makes the two spins' bands the same at every k-point. Of the orders that were searched, the best altermagnet lies 0.6 meV per Pu higher. That compares the best order of each sort on the structure and k-points of the search's rougher runs, and so leaves out what each gains by relaxing."]}}